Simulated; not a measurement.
{"formula": "CaAuZnGe2", "space_group": "I-4m2", "property": "Bader charges", "method": {"name": "r²SCAN, with Bader's analysis of the density", "program": "our DFT code", "known_error": "In our tests on over 100 crystals, our DFT code's and VASP's mean charges of an element differed by 0.01 e in the median, and by about 0.3 e at most, in perchlorates, where our DFT code's match a calculation with all the electrons."}, "notes": ["A Bader charge is not an oxidation state: in a salt it's usually smaller, and in an alloy it also counts how the atoms share the space.", "Our own script averages the atoms' charges, and gives any maximum of the density on a bond between two like atoms of a non-metal or metalloid to those atoms.", "Electrons between the atoms, as in an electride, count as an atom's unless the density has a maximum there.", "The values leave out spin–orbit coupling."], "values": {"mean_charges_e": {"Ca": 1.43, "Au": -0.82, "Zn": 0.3, "Ge": -0.45}, "mean_basin_volumes_Å3": {"Ca": 14.3, "Au": 24.7, "Zn": 15.3, "Ge": 21.8}}, "structure": {"cell": {"a": 4.262, "c": 10.785}, "sites": [["Ca", "2a", 0, 0, 0], ["Au", "2c", 0, 0.5, 0.25], ["Zn", "2d", 0, 0.5, 0.75], ["Ge", "4e", 0, 0, 0.3868]], "relaxed_in": "r²SCAN", "starting_structure": "a calculated one from the Alexandria database"}, "ground_state": {"method": "r²SCAN", "program": "our DFT code", "energy_above_hull_meV_per_atom": 47, "magnetic_order": "none"}, "run_times": {"this_property": ["Our DFT code, r²SCAN single point with Bader charges (5 atoms, 864 k-points): 22 s on 4 vCPUs (Intel Xeon)."]}}